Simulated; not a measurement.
{"formula": "C", "space_group": "Fd-3m", "property": "shifts of the vibrations at Γ with pressure", "method": {"name": "harmonic modes at Γ, from force constants by perturbation theory in r²SCAN, in cells with 2% less and more volume, with the shape and atoms relaxed", "program": "The DFT code, with our own scripts for the modes and their slopes", "known_error": "In our tests on 14 insulators without moments, half of 62 measured slopes, all under 10 cm⁻¹ per GPa, were met within 0.4, and nine in ten within 1.1."}, "notes": ["A Grüneisen parameter is −d ln ν/d ln V, and a slope is that times the frequency over the bulk modulus, both at zero pressure and 0 K.", "In our tests, two codes' Grüneisen parameters differed by up to 0.15 for lines above 170 cm⁻¹, and mostly by up to 0.4 for those from 90 to 150, and none under 90 was compared.", "The remaining notes are on the crystal's structure and ground state.", "A real form can lie above another if it is made at high pressure or temperature. DFT can also misrank two forms, as r²SCAN puts rutile above anatase, and hcp Co above bcc.", "The gap in r²SCAN is typically 20 to 30% too narrow, by our tests."], "caution": "The crystal's structure or ground state is in some doubt; see the notes after the results.", "structure": {"origin_choice": 2, "cell": {"a": 3.56}, "sites": [["C", "8a", 0.125, 0.125, 0.125]], "relaxed_in": "r²SCAN", "starting_structure": "a measured one from the Crystallography Open Database"}, "values": {"highest_mode_slope_cm-1_per_GPa": 2.9, "highest_mode_gruneisen_parameter": 0.98, "least_gruneisen_parameter_of_modes_from_50_cm-1": 0.98, "modes": [{"frequency_cm-1": 1324, "symmetry": "T2g", "allowed_in": "Raman", "gruneisen_parameter": 0.98, "slope_cm-1_per_GPa": 2.9}], "bulk_modulus_GPa": 451}, "measured": ["The measured highest Raman-active phonon that isn't an LO mode is about 1332 cm⁻¹, by Raman scattering, on a single crystal (Guzman et al., arXiv:2206.12000, 2022).", "A measured frequency includes anharmonicity, which a harmonic one leaves out, and a mode that the measurement doesn't see can lie higher.", "Measured: bulk modulus 442 GPa (cubic, 298 K).", "Measured: bulk modulus 442 GPa (diamond, ultrasonic measurement)."], "ground_state": {"method": "r²SCAN", "program": "dft", "energy_above_hull_meV_per_atom": 113, "magnetic_order": "none"}, "notes_on_the_results": {"notes": ["This crystal's measured slopes, matched by symmetry and frequency, are as quoted by Kunc et al. (arXiv:cond-mat/0304692; the slope at zero pressure).", "A separate calculation of its harmonic spectrum, by frozen waves, found no imaginary mode at its own wavevectors.", "The remaining notes are on the crystal's structure and ground state.", "Another structure of this formula, a measured one (COD 1200018) in space group R-3m, whose strongest bonds, judged by their lengths, form layers, lies 113 meV per atom below the crystal."]}, "run_times": {"this_property": ["r²SCAN relaxation in a fixed cell, 3 runs (2 atoms, 15×15×15 k-mesh, 1 step): 1 to 2 s each on 4 vCPUs, summing to 4 s.", "r²SCAN DFPT Γ-point phonons with their ground state, 3 runs (2 atoms, 9×9×9 k-mesh): 1 to 2 s each on 4 vCPUs (AMD EPYC), summing to 4 s.", "Together these used 32 vCPU-seconds."]}}